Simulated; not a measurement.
{"formula": "Ni5PdBr12", "space_group": "C2/m", "property": "magnetic ground state among collinear orders", "method": {"name": "r²SCAN+U+rVV10 (U = 2.4 eV on Ni)", "program": "dft", "known_error": "On oxides and halides with a U in our tests, it told rightly whether a magnet has a net moment or is an antiferromagnet in 158 of 184, missed measured ordered moments by 0.3 μB on average, and gave an order to 10 of 11 that really have none. Its competing phases and elements may have used any of our builds. Put on one zero, their energies agreed within 0.13 meV per atom in nine of ten, but about one magnetic run in fifty ended in another state."}, "notes": ["The moments are spins alone, and a site's is that within a sphere whose radius is about 0.4 of its atom's shortest bond.", "A label such as Ni1 counts that element's sites, in the structure's order."], "caution": "Some of these results are doubtful; see the notes after them.", "structure": {"cell": {"a": 6.384, "b": 11.057, "c": 12.404, "beta": 99.88}, "sites": [["Ni", "2a", 0, 0, 0], ["Ni", "4g", 0, 0.3334, 0], ["Ni", "4h", 0, 0.1667, 0.5], ["Pd", "2d", 0, 0.5, 0.5], ["Br", "4i", 0.1963, 0, 0.6192], ["Br", "4i", 0.3722, 0, 0.1166], ["Br", "8j", 0.1279, 0.1666, 0.8838], ["Br", "8j", 0.2115, 0.3283, 0.6192]], "relaxed_in": "r²SCAN+U+rVV10 (U = 2.4 eV on Ni)", "starting_structure": "a calculated one from the Alexandria database"}, "values": {"magnetic_order": "ferrimagnetic", "kind_of_order_is_decided_in_this_method": true, "net_moment_μB_per_formula_unit": 0.0, "site_moments_μB": {"Ni1": 1.62, "Ni2": 1.62, "Ni3": -1.62, "Pd": -1.13, "Br1": -0.2, "Br2": 0.14, "Br3": 0.14, "Br4": -0.2}, "list_of_orders": [{"order": "the ground state's order (spins opposed in none of the Ni2–Ni2 pairs at 3.69 Å, all of the Ni1–Ni3 pairs at 6.49 Å and all of the Ni1–Pd pairs at 6.49 Å)", "energy_meV_per_magnetic_atom": -3.4}, {"order": "spins opposed in none of the Ni2–Ni2 pairs at 3.69 Å, half of the Ni1–Ni3 pairs at 6.49 Å and half of the Ni1–Pd pairs at 6.49 Å", "energy_meV_per_magnetic_atom": -1.7}, {"order": "parallel spins", "energy_meV_per_magnetic_atom": 0}, {"order": "spins opposed in all of the Ni2–Ni2 pairs at 3.69 Å, all of the Ni1–Ni3 pairs at 6.49 Å and all of the Ni1–Pd pairs at 6.49 Å", "energy_meV_per_magnetic_atom": 2.7}, {"order": "Ni opposed to Pd (spins opposed in none of the Ni2–Ni2 pairs at 3.69 Å, none of the Ni1–Ni3 pairs at 6.49 Å and all of the Ni1–Pd pairs at 6.49 Å)", "energy_meV_per_magnetic_atom": 5.3}]}, "ground_state": {"method": "r²SCAN+U+rVV10", "program": "dft", "energy_above_hull_meV_per_atom": 12}, "notes_on_the_results": {"notes": ["By their coarse meshes of k-points, the list's energies can be several meV off.", "Spins are parallel out to 6.38 Å, and opposed in all of the Ni1–Ni3 pairs at 6.47 Å and in all of the Ni1–Pd pairs at 6.47 Å.", "This is the lowest state found from 51 collinear starts. The list's distances and energies, per Ni or Pd atom, are from rougher runs with fewer k-points, on the structure relaxed from parallel spins. With the two compared states relaxed and with the full k-points, this state lies 3.5 meV per Ni or Pd atom below parallel spins. The list leaves out further states, from +0.3 up.", "The crystal has moments on Pd, which has no U, and in our tests on such compounds the gap in r²SCAN+U+rVV10 was typically a third of HSE06's."]}}